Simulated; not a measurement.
{"formula": "Zn7Ga4Al", "space_group": "P-3m1", "property": "optical response and colour of a metal", "method": {"name": "r²SCAN", "program": "dft", "known_error": "In our tests on 21 metals, its reflectance near 633 nm missed the measured one by 4 percentage points in the median, but by 19 to 28 in copper, TiN and AuAl₂, and in an earlier test by 38 in VN."}, "notes": ["The spectrum is that of independent particles, without local fields or spin–orbit coupling. The free electrons' damping isn't calculated, but taken as 0.1 eV. The transitions between bands are smeared by 0.1 eV, and their lifetimes, which would smooth peaks and dips, are left out.", "A reflectance is a flat surface's at normal incidence, and the colour is that of its mirror reflection in daylight. They and ε are means over polarisations. The film is free-standing and has that mean ε, and the sunlight is AM1.5G. The sphere is far smaller than the wavelength, and a value for a range is a mean over photon energy. The dip is the lowest clear local minimum from 390 to 750 nm, and its place is only rough.", "The lowest plasmon is taken as the first energy at which ε₁ rises through zero with an ε₂ under 2, or under 5 if that zero is sharp. The strongest peak of energy loss can lie far higher. Over 8 eV ε₁ often grazes zero, so the plasmon can be many eV wide, and another zero could have counted. Its energy hasn't been tested against measurement."], "structure": {"cell": {"a": 2.885, "c": 25.829}, "sites": [["Zn", "1a", 0, 0, 0], ["Zn", "2c", 0, 0, 0.2479], ["Zn", "2d", "1/3", "2/3", 0.1684], ["Zn", "2d", "1/3", "2/3", 0.4167], ["Ga", "2d", "1/3", "2/3", 0.6678], ["Ga", "2d", "1/3", "2/3", 0.9158], ["Al", "1b", 0, 0, 0.5]], "relaxed_in": "r²SCAN", "starting_structure": "a calculated one from the Alexandria database"}, "values": {"unscreened_plasma_energy_of_free_electrons_eV": 10.27, "least_unscreened_plasma_energy_over_polarisations_eV": 9.28, "polarisation_of_plasmon_and_onset": "across c", "lowest_plasmon_eV": 13.38, "interband_onset_eV": null, "reflectance_percent": {"450 nm": 86, "550 nm": 83, "633 nm": 86, "650 nm": 86}, "permittivity_at_633_nm": {"ε1": -40, "ε2": 23}, "dip_in_reflectance": {"wavelength_nm": 520, "reflectance_percent": 82}, "interband_ε2": {"0.5 eV": 116, "0.75 eV": 70, "1 eV": 66, "1.25 eV": 36, "1.5 eV": 27, "2 eV": 21, "3 eV": 9.6, "5 eV": 1.4}, "plasmonic_quality_−ε1/ε2_at_633_nm": 1.7, "colour_CIELAB": {"L*": 93, "a*": 2, "b*": -1, "C*": 2}, "sunlight_absorbed_by_an_opaque_piece_percent": 12, "daylight_through_a_10_nm_film_percent": 11, "width_of_hyperbolic_range_eV": 0.0, "absorption_of_a_small_sphere_in_water_um2_per_um3": {"400 to 700 nm": 4.4, "700 to 1350 nm": 0.91}, "mean_interband_ε2_from_800_to_2500_nm": 60}, "ground_state": {"method": "r²SCAN", "program": "dft", "energy_above_hull_meV_per_atom": 71, "magnetic_order": "none"}, "notes_on_the_results": {"notes": ["The free electrons' plasma energy is 10.27 eV (10.7 across c and 9.3 along c). The plasmon is given for light polarised across c, where the crystal conducts best. With the transitions between bands, the lowest plasmon lies at 13.38 eV, where that polarisation's ε₁ rises through zero and ε₂, with the free electrons' part, is 0.45.", "For light polarised across c, the ε₂ of the transitions between bands is already over 1 at 0.3 eV, the lowest energy that is looked at, so no onset is given. A clear window, in which it stays under 1 just above the plasmon, is looked for only where the plasmon lies under 5 eV.", "At 633 nm, depending on the polarisation, it reflects 88% across c and 82% along c, a contrast of 6 points.", "The absorption of a small sphere of it in water has no strong, clear peak between 0.5 and 5 eV, but rises to 33 μm² per μm³ by 5 eV. The sphere's plasmon needs ε₁ near −3.5 and a small ε₂."]}, "run_times": {"this_property": ["r²SCAN single point with independent-particle optics (12 atoms, 441 k-points, 133 bands, k·p interpolation between the k-points): 2.7 min on 4 vCPUs (AMD EPYC)."]}}